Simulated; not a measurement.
{"formula": "GaN", "space_group": "F-43m", "property": "electronic permittivity and Born charges", "method": {"name": "HSE06 perturbation theory, with the ions held, on the structure from r²SCAN", "program": "dft", "known_error": "In our tests of HSE06 on 19 crystals without moments, the electronic permittivity was typically 2% from the measured one, and at worst 35% too low."}, "notes": ["The indices and the reflectance, at normal incidence, hold well below the gap and above the vibrations, and the polarisability is by Clausius and Mossotti's relation.", "The structure's stability wasn't tested in HSE06.", "The remaining notes are on the crystal's structure and ground state.", "The gap in r²SCAN is typically 20 to 30% too narrow, by our tests."], "values": {"electronic_permittivity": 5.18, "refractive_index": 2.28, "principal_refractive_indices": [2.277, 2.277, 2.277], "birefringence": 0.0, "reflectance_below_the_gap": 0.152, "electronic_polarisability_Å3_per_formula_unit": 3.16, "electronic_permittivity_tensor": [[5.18, 0, 0], [0, 5.18, 0], [0, 0, 5.18]], "born_charges_e": [{"site": "Ga", "mean": 2.69}, {"site": "N", "mean": -2.69}]}, "measured": ["Measured: electronic permittivity 5.35 (zinc blende, single crystal, 300 K).", "Measured: refractive index 2.398 (cubic, at 589 nm).", "Measured: refractive index 2.3 (zinc blende, infrared)."], "structure": {"cell": {"a": 4.498}, "sites": [["Ga", "4a", 0, 0, 0], ["N", "4c", 0.25, 0.25, 0.25]], "relaxed_in": "r²SCAN", "starting_structure": "a calculated one from the Open Quantum Materials Database"}, "ground_state": {"method": "r²SCAN", "program": "dft", "energy_above_hull_meV_per_atom": 7, "magnetic_order": "none"}, "notes_on_the_results": {"notes": ["The remaining notes are on the crystal's structure and ground state.", "The crystal lies 7 meV per atom above another structure of this formula, one from the Materials Project in space group P6_3mc."]}, "run_times": {"this_property": ["HSE06 single point (2 atoms, 6×6×6 k-mesh): 5 s on 16 vCPUs (AMD EPYC).", "HSE06 DFPT permittivity and Born charges with their ground state (2 atoms, 6×6×6 k-mesh, 6×6×6 k-mesh for the field's response in a reduced basis, 4×4×4 k-mesh for the exact exchange in that response): 28 s on 16 vCPUs (AMD EPYC).", "Together these used 8.8 vCPU-minutes."]}}